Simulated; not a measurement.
{"formula": "LaRuGeF", "space_group": "P4/nmm", "property": "orbital make-up of the electronic states", "method": {"name": "r²SCAN, with Löwdin's projections of the states", "program": "our DFT code", "known_error": "In our tests on 61 crystals, our DFT code and VASP agreed within 0.05 eV on a centre and 1 point on a share nine times in ten, but another choice of orbitals often changes a share by 10 to 60% of itself, and typically moves a centre by 0.1 eV, or by 0.3 for an early metal's d and 0.7 for a metal's p."}, "notes": ["Our DFT code projects the states on free atoms' orbitals, made orthogonal by Löwdin's method, and our own script averages over energy, so counts and shares are approximate.", "A shell's centre is the mean energy of the middle 80% of its filled states, over all its element's atoms, and its marks are the means around their 10% and 90% points. Its count includes its share of the bonds, so a formally empty shell has one too.", "What a shell has below the lowest energy that is counted, as in the 2s bands of N, O and F, is left out, so its count can be short.", "Energies are from the Fermi level, and states are counted down to −12 eV, or −17 for Ge 4s. A shell may have gaps between its marks, so its centre is a mean and needn't be a level. Weight in a distant band can pull a mark far out, and the centre too.", "Densities of states are of both spins, and are converged to about 5%, except beside narrow peaks and in dips. Those at the Fermi level are averaged over about 0.1 eV, so beside a steep edge they take in its tail.", "The rest of the states lies in shells that aren't named, such as most elements' outer s, or in no orbital, as between the atoms. Most metals' empty p shells aren't projected on, so their neighbours' counts and shares take in part of that weight.", "The d shell of La is wide enough to take in part of the neighbours' states, so its weight in the filled states and at the Fermi level can be too high.", "The f shell of La is empty in the free atom, so its count is mixed in from other states, and its weight in the filled states and at the Fermi level depends much on the projection."], "values": {"filled_shells": {"La 5d": {"electrons_per_atom": 1.5, "centre_eV": -3.89, "lower_mark_eV": -8.4, "upper_mark_eV": -0.5}, "La 4f": {"electrons_per_atom": 0.2, "centre_eV": -2.53, "lower_mark_eV": -7.5, "upper_mark_eV": -0.3}, "Ru 4d": {"electrons_per_atom": 7.5, "centre_eV": -2.2, "lower_mark_eV": -4.5, "upper_mark_eV": -0.7}, "Ge 4s": {"electrons_per_atom": 1.3, "centre_eV": -8.95, "lower_mark_eV": -9.7, "upper_mark_eV": -5.4}, "Ge 4p": {"electrons_per_atom": 2.8, "centre_eV": -2.92, "lower_mark_eV": -4.5, "upper_mark_eV": -0.8}, "F 2p": {"electrons_per_atom": 5.5, "centre_eV": -7.39, "lower_mark_eV": -7.8, "upper_mark_eV": -7.0}}, "states_at_the_fermi_level_per_eV_per_atom": 0.28, "mean_states_per_eV_per_atom_in_ranges_from_the_fermi_level": {"−1.5 to 0 eV": 0.69, "−0.3 to 0 eV": 0.34, "0 to 0.3 eV": 0.25, "0 to 1.5 eV": 0.35}, "shares_at_the_fermi_level_percent": {"Ru 4d": 39, "La 5d": 23, "Ge 4p": 20, "La 4f": 6, "Ge 4s": 3, "F 2p": 2, "the rest": 6}, "states_at_the_fermi_level_per_eV_per_atom_of_its_element": {"La 5d": 0.26, "La 4f": 0.067, "Ru 4d": 0.45, "Ge 4s": 0.037, "Ge 4p": 0.23, "F 2p": 0.02}}, "structure": {"origin_choice": 2, "cell": {"a": 4.28, "c": 7.932}, "sites": [["La", "2c", 0.25, 0.25, 0.3135], ["Ru", "2a", 0.75, 0.25, 0], ["Ge", "2c", 0.25, 0.25, 0.8527], ["F", "2b", 0.75, 0.25, 0.5]], "relaxed_in": "r²SCAN", "starting_structure": "a calculated one from the Alexandria database"}, "ground_state": {"method": "r²SCAN", "program": "our DFT code", "energy_above_hull_meV_per_atom": 28, "magnetic_order": "none"}, "notes_on_the_results": {"notes": ["Within 1.5 eV of the Fermi level the density of states, per eV and atom and averaged over about 0.1 eV, is highest (1.32) at −0.80 eV. It stays above half of that from −0.97 to −0.63 eV. Within 1.5 eV of the Fermi level it is lowest (0.19) at +1.30 eV."]}, "run_times": {"this_property": ["Our DFT code, r²SCAN single point with density of states (8 atoms, 320 k-points, 2,025-point k-mesh for the density of states): 14 s on 16 vCPUs (AMD EPYC)."]}}